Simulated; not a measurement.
{"material": "amorphous In₈₈W₁₂ oxide", "family": "amorphous oxide semiconductors", "design": {"base": "In", "second": "W", "second_percent": 12, "third": null, "third_percent": 0, "fourth": null, "fourth_percent": 0}, "nominal_atomic_percent": {"In": 32.84, "O": 62.69, "W": 4.48}, "method": "One cell of this glass, which learned potentials quenched from the melt and DFT then relaxed. One cell's values scatter about the glass's. Springs kept the hot anions from pairing. So fast a quench leaves more disorder than a real glass has, and the composition may really crystallise or unmix. VASP then calculated the cells in r²SCAN+rVV10 at one k-point, without spin. A cell counts as relaxed if no force is over 0.15 eV/Å. A learned potential proposes how the ions follow a strain or a field, and directions in which it slides are pinned. That can leave one cell's modulus a fifth too high. The moduli are Voigt's averages, an upper bound. Neighbours are counted within 1.32 times the cation's usual distance to its three nearest anions, and their means are over the cations. The mean bond length averages each kind of bond's median. The formation energy is from the elements' crystals and molecules, whose runs had their own cutoff and k-meshes, with no correction. The electrons' responses are plain r²SCAN's. The spectrum is of independent electrons on a finer mesh, with the empty bands raised by HSE06's shift. Tauc's line is fitted where α is 30,000 to 200,000 per cm, and no gap is given where it ends well below the cells' lowest transitions. The index is at 633 nm, from ε∞ in a finite field, with that spectrum's dispersion.", "check_against_measurements": {"summary": "Against measurements on dense films and bulk glasses of oxides and oxynitrides, this method's mean error, and its root-mean-square error in a change, were: density 1% low and 5% (45 cases); Young's modulus 18% low and 21% (29 cases); index 1% high and 3% (34 cases); dielectric constant κ 3% low and 37% (76 cases); Tauc gap 13% low and 23% (31 cases, and 1 with no value). Over amorphous materials of all sorts, they were 1% high and 2% for 50 bond lengths, and 1% high and 13% for 53 coordination numbers. No formation energy or thermal conductivity was compared.", "properties": {"density": {"bar": "met", "least_change_taken_as_resolved": "12%"}, "Young's modulus": {"bar": "missed, with an error in a change of 21% (23% among films), against a bar of 11% and 64% for predicting no change", "least_change_taken_as_resolved": "26%"}, "refractive index": {"bar": "missed, with an error in a change of 4.1% among films, against a bar of 3.5% and 19% for predicting no change", "least_change_taken_as_resolved": "7%"}, "dielectric constant κ": {"bar": "missed, with an error in a change of 37% (45% among films), against a bar of 15% and 90% for predicting no change", "least_change_taken_as_resolved": "57%"}, "mean bond length": {"bar": "missed, with an error in a change of 2.7% among films, against a bar of 2% and 22% for predicting no change", "least_change_taken_as_resolved": "4%"}, "mean coordination number": {"bar": "missed, with an error in a change of 13% (15% among films), against a bar of 10% and 69% for predicting no change", "least_change_taken_as_resolved": "17%"}}}, "atoms_in_the_cell": {"In": 34, "O": 63, "W": 4}, "density_g_per_cm3": 6.976, "youngs_modulus_gpa": 101.913, "mean_coordination": 5.684, "mean_bond_length_angstrom": 2.129, "formation_energy_ev_per_atom": -1.853, "bulk_modulus_gpa": 109.607, "shear_modulus_gpa": 37.885, "failures": [], "structure_from_the_learned_potential": {"cubic_cell_side_angstrom": 11.056, "positions_angstrom": {"In": [[9.46, 4.929, 1.264], [0.682, 5.743, 8.019], [1.663, 3.843, 1.358], [7.931, 8.588, 5.619], [6.887, 0.801, 0.5], [3.992, 1.383, 1.598], [4.306, 9.192, 0.833], [4.271, 6.142, 10.265], [1.413, 6.929, 0.379], [0.266, 9.544, 5.881], [1.532, 1.727, 7.242], [6.011, 0.485, 5.525], [1.37, 6.285, 4.008], [9.832, 2.873, 9.711], [2.383, 8.774, 8.102], [5.791, 8.127, 8.011], [8.175, 5.643, 8.649], [8.001, 11.05, 8.566], [3.462, 5.562, 6.778], [6.649, 9.357, 2.859], [7.121, 2.681, 3.21], [6.573, 5.225, 5.84], [9.601, 0.068, 1.123], [9.656, 6.137, 5.203], [7.598, 8.256, 10.888], [6.282, 3.833, 0.012], [9.521, 7.863, 2.585], [4.161, 3.653, 4.348], [2.769, 3.383, 9.506], [5.607, 2.887, 8.003], [6.561, 6.108, 2.365], [1.33, 9.744, 2.574], [1.514, 0.436, 10.479], [4.747, 0.237, 9.164]], "O": [[8.005, 1.811, 5.42], [2.366, 5.054, 10.701], [5.761, 2.433, 1.469], [5.998, 4.711, 3.931], [4.797, 4.25, 9.415], [9.73, 9.544, 10.557], [6.319, 6.914, 9.622], [2.954, 2.89, 2.837], [6.016, 8.053, 1.328], [8.498, 6.752, 1.028], [5.437, 1.926, 4.191], [7.362, 3.991, 7.42], [3.286, 8.922, 2.665], [3.542, 10.938, 10.947], [7.231, 10.235, 4.568], [0.389, 2.755, 3.003], [3.463, 1.72, 8.35], [2.533, 2.259, 0.237], [8.792, 1.902, 8.018], [9.88, 8.462, 4.841], [0.128, 6.967, 9.785], [8.706, 4.286, 5.235], [3.128, 5.454, 4.738], [1.749, 5.772, 2.082], [0.663, 1.87, 9.201], [1.59, 8.542, 4.378], [3.206, 7.819, 10.877], [1.063, 9.566, 9.624], [1.977, 4.044, 7.682], [5.346, 6.513, 6.873], [0.292, 8.266, 1.625], [2.267, 2.204, 5.283], [0.387, 8.085, 7.511], [8.169, 1.193, 2.151], [7.693, 7.402, 3.709], [8.827, 7.627, 9.089], [2.604, 0.439, 2.869], [9.957, 4.49, 8.098], [0.451, 0.144, 4.247], [8.432, 9.471, 1.715], [2.727, 6.634, 8.406], [5.255, 5.372, 0.917], [0.501, 5.891, 5.873], [9.759, 9.941, 7.864], [3.263, 8.085, 6.18], [6.106, 0.884, 7.524], [4.155, 10.46, 5.077], [1.6, 10.649, 6.978], [7.097, 9.501, 7.263], [4.78, 3.886, 6.366], [10.294, 5.964, 3.202], [6.767, 10.152, 10.113], [8.821, 1.069, 10.468], [8.104, 6.637, 6.536], [10.699, 2.401, 6.164], [7.721, 4.255, 2.016], [8.192, 4.285, 10.292], [5.468, 10.761, 1.746], [5.974, 1.86, 9.941], [4.282, 9.396, 8.564], [0.548, 0.173, 1.26], [5.194, 8.045, 4.216], [10.836, 3.808, 0.323]], "W": [[1.475, 1.603, 3.79], [9.008, 2.878, 6.438], [10.399, 8.699, 9.123], [3.664, 8.837, 4.598]]}}, "structure_relaxed_by_dft": {"cubic_cell_side_angstrom": 11.037, "positions_angstrom": {"In": [[9.444, 4.921, 1.27], [0.685, 5.721, 8.006], [1.655, 3.845, 1.354], [7.925, 8.563, 5.625], [6.871, 0.804, 0.511], [3.975, 1.381, 1.612], [4.302, 9.178, 0.821], [4.246, 6.134, 10.23], [1.405, 6.928, 0.389], [0.249, 9.543, 5.879], [1.54, 1.725, 7.234], [6.017, 0.478, 5.522], [1.378, 6.273, 4.005], [9.807, 2.87, 9.692], [2.384, 8.766, 8.078], [5.759, 8.108, 7.982], [8.155, 5.636, 8.621], [7.997, 11.024, 8.557], [3.466, 5.552, 6.767], [6.635, 9.345, 2.859], [7.103, 2.69, 3.209], [6.581, 5.209, 5.809], [9.583, 0.077, 1.138], [9.651, 6.117, 5.194], [7.568, 8.229, 10.867], [6.268, 3.834, 0.014], [9.5, 7.847, 2.586], [4.143, 3.633, 4.344], [2.769, 3.374, 9.493], [5.602, 2.883, 7.983], [6.517, 6.102, 2.365], [1.321, 9.728, 2.581], [1.508, 0.439, 10.461], [4.749, 0.237, 9.156]], "O": [[7.996, 1.796, 5.405], [2.333, 5.055, 10.666], [5.74, 2.435, 1.475], [5.976, 4.696, 3.91], [4.787, 4.246, 9.388], [9.726, 9.566, 10.523], [6.293, 6.894, 9.598], [2.929, 2.89, 2.833], [6.001, 8.033, 1.33], [8.488, 6.744, 1.025], [5.427, 1.912, 4.187], [7.363, 3.969, 7.392], [3.278, 8.916, 2.648], [3.532, 10.923, 10.932], [7.241, 10.208, 4.569], [0.381, 2.789, 3.001], [3.459, 1.704, 8.331], [2.528, 2.257, 0.238], [8.798, 1.889, 7.994], [9.867, 8.434, 4.826], [0.128, 6.954, 9.76], [8.686, 4.276, 5.204], [3.136, 5.451, 4.725], [1.772, 5.774, 2.083], [0.652, 1.87, 9.178], [1.597, 8.527, 4.386], [3.191, 7.814, 10.859], [1.07, 9.552, 9.606], [1.981, 4.038, 7.665], [5.358, 6.489, 6.846], [0.281, 8.259, 1.624], [2.277, 2.196, 5.277], [0.379, 8.066, 7.496], [8.159, 1.202, 2.168], [7.677, 7.372, 3.718], [8.796, 7.621, 9.089], [2.584, 0.447, 2.899], [9.935, 4.475, 8.057], [0.393, 0.146, 4.24], [8.414, 9.456, 1.703], [2.748, 6.631, 8.402], [5.218, 5.37, 0.912], [0.514, 5.868, 5.866], [9.744, 9.925, 7.829], [3.281, 8.064, 6.181], [6.115, 0.878, 7.523], [4.173, 10.431, 5.062], [1.62, 10.63, 6.957], [7.079, 9.48, 7.253], [4.779, 3.871, 6.348], [10.28, 5.94, 3.187], [6.747, 10.13, 10.106], [8.803, 1.076, 10.459], [8.107, 6.621, 6.544], [10.702, 2.393, 6.127], [7.691, 4.255, 1.995], [8.177, 4.283, 10.262], [5.459, 10.747, 1.755], [5.967, 1.863, 9.929], [4.278, 9.383, 8.564], [0.55, 0.181, 1.27], [5.19, 8.001, 4.181], [10.812, 3.794, 0.321]], "W": [[1.434, 1.605, 3.802], [9.002, 2.87, 6.419], [10.384, 8.676, 9.111], [3.662, 8.809, 4.58]]}}, "run_times": ["melt and quench on the learned potential PET-MAD-S 1.6 (with VASP's single points, to correct its pressure), 4 runs (96 to 101 atoms): 2,699 to 4,287 s each on 16 vCPUs (AMD EPYC).", "r²SCAN+rVV10 relaxation in VASP, 6 runs (96 to 101 atoms): 643 to 3,855 s each on 16 vCPUs (AMD EPYC, Intel Xeon).", "r²SCAN response to a field in VASP, 4 runs (96 to 101 atoms): 1,227 to 3,182 s each on 16 vCPUs (AMD EPYC).", "r²SCAN+rVV10 force constants in VASP, 4 runs (96 to 101 atoms): 648 to 1,571 s each on 16 vCPUs (AMD EPYC).", "r²SCAN+rVV10 elastic constants in VASP, with no result: 1,294 s on 16 vCPUs (AMD EPYC).", "HSE06 levels in VASP, 4 runs (96 to 101 atoms): 227 to 560 s each on 16 vCPUs (AMD EPYC, Intel Xeon).", "r²SCAN optical spectrum in VASP, 4 runs (96 to 101 atoms): 1,118 to 2,823 s each on 16 vCPUs (AMD EPYC).", "melt and quench on the learned potential PET-MAD-S 1.6, 2 runs (100 atoms): 2,614 to 3,240 s each on 16 vCPUs (AMD EPYC, Intel Xeon).", "r²SCAN+rVV10 elastic constants in VASP, 4 runs (100 to 101 atoms): 995 to 1,845 s each on 16 vCPUs (AMD EPYC)."]}